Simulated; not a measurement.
{"formula": "SrCaMg4Pt2", "space_group": "Amm2", "property": "optical response and colour of a metal", "method": {"name": "r²SCAN", "program": "dft", "known_error": "In our tests on 21 metals, its reflectance near 633 nm missed the measured one by 4 percentage points in the median, but by 19 to 28 in copper, TiN and AuAl₂, and in an earlier test by 38 in VN."}, "notes": ["The spectrum is that of independent particles, without local fields or spin–orbit coupling. The free electrons' damping isn't calculated, but taken as 0.1 eV. The transitions between bands are smeared by 0.1 eV, and their lifetimes, which would smooth peaks and dips, are left out.", "A reflectance is a flat surface's at normal incidence, and the colour is that of its mirror reflection in daylight. They and ε are means over polarisations. The film is free-standing and has that mean ε, and the sunlight is AM1.5G. The sphere is far smaller than the wavelength, and a value for a range is a mean over photon energy. The dip is the lowest clear local minimum from 390 to 750 nm, and its place is only rough.", "The lowest plasmon is taken as the first energy at which ε₁ rises through zero with an ε₂ under 2, or under 5 if that zero is sharp. The strongest peak of energy loss can lie far higher."], "values": {"unscreened_plasma_energy_of_free_electrons_eV": 4.39, "least_unscreened_plasma_energy_over_polarisations_eV": 3.5, "polarisation_of_plasmon_and_onset": "along a", "lowest_plasmon_eV": 7.79, "interband_onset_eV": null, "reflectance_percent": {"450 nm": 55, "550 nm": 59, "633 nm": 66, "650 nm": 67}, "permittivity_at_633_nm": {"ε1": -9.5, "ε2": 10}, "dip_in_reflectance": {"wavelength_nm": 410, "reflectance_percent": 46}, "interband_ε2": {"0.5 eV": 78, "0.75 eV": 44, "1 eV": 27, "1.25 eV": 21, "1.5 eV": 16, "2 eV": 9.4, "3 eV": 6.5, "5 eV": 2.9}, "plasmonic_quality_−ε1/ε2_at_633_nm": 0.95, "colour_CIELAB": {"L*": 82, "a*": 1, "b*": 6, "C*": 6}, "sunlight_absorbed_by_an_opaque_piece_percent": 32, "daylight_through_a_10_nm_film_percent": 40, "width_of_hyperbolic_range_eV": 0.0, "absorption_of_a_small_sphere_in_water_um2_per_um3": {"400 to 700 nm": 31, "700 to 1350 nm": 5.3}, "mean_interband_ε2_from_800_to_2500_nm": 33}, "structure": {"cell": {"a": 8.092, "b": 4.294, "c": 10.95}, "sites": [["Sr", "2a", 0, 0, 0], ["Ca", "2b", 0.5, 0, 0.109], ["Mg", "4c", 0.1937, 0, 0.7184], ["Mg", "4c", 0.3138, 0, 0.3896], ["Pt", "2a", 0, 0, 0.2842], ["Pt", "2b", 0.5, 0, 0.8234]], "relaxed_in": "r²SCAN", "starting_structure": "a calculated one from the Open Quantum Materials Database"}, "ground_state": {"method": "r²SCAN", "program": "dft", "energy_above_hull_meV_per_atom": 10, "magnetic_order": "none"}, "notes_on_the_results": {"notes": ["The free electrons' plasma energy is 4.39 eV (5.3 along a, 4.2 along b and 3.5 along c). The plasmon is given for light polarised along a, where the crystal conducts best. With the transitions between bands, the lowest plasmon lies at 7.79 eV, where that polarisation's ε₁ rises through zero and ε₂, with the free electrons' part, is 1.4. By axis, the lowest plasmons are: 7.79 eV along a, none under 8 eV along b and none under 8 eV along c.", "For light polarised along a, the ε₂ of the transitions between bands is already over 1 at 0.3 eV, the lowest energy that is looked at, so no onset is given. A clear window, in which it stays under 1 just above the plasmon, is looked for only where the plasmon lies under 5 eV.", "At 633 nm, by axis, ε is −12 + 9.4i along a, −11 + 13i along b and −5.8 + 8.0i along c. Depending on the polarisation, it reflects 73% along a, 67% along b and 58% along c, a contrast of 15 points.", "Between 0.5 and 5 eV, a small sphere of it in water absorbs with its most prominent peak at 4.61 eV, where its cross-section for each volume is 130 μm² per μm³ and ε is −2.3 + 3.0i for the polarisation that absorbs most. The sphere's plasmon needs ε₁ near −3.5 and a small ε₂.", "From 7.80 eV to 8 eV, the highest that is looked at, ε₁ is negative for one polarisation and positive for another. But to count as hyperbolic it has to be larger in size than ε₂ in both, and no such range is 0.05 eV wide. Within that stretch it comes nearest at 7.92 eV, where ε is 0.08 + 1.5i along a, −0.22 + 1.5i along b and −0.18 + 2.0i along c."]}, "run_times": {"this_property": ["r²SCAN single point with independent-particle optics (8 atoms, 320 k-points, 74 empty bands, k·p interpolation between the k-points): 41 min on 4 vCPUs (AMD EPYC)."]}}